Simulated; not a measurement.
{"formula": "TaNb2VN", "space_group": "P4/mmm", "property": "optical response and colour of a metal", "method": {"name": "r²SCAN", "program": "dft", "known_error": "In our tests on 21 metals, its reflectance near 633 nm missed the measured one by 4 percentage points in the median, but by 19 to 28 in copper, TiN and AuAl₂, and in an earlier test by 38 in VN."}, "notes": ["The spectrum is that of independent particles, without local fields or spin–orbit coupling. The free electrons' damping isn't calculated, but taken as 0.1 eV. The transitions between bands are smeared by 0.1 eV, and their lifetimes, which would smooth peaks and dips, are left out.", "A reflectance is a flat surface's at normal incidence, and the colour is that of its mirror reflection in daylight. They and ε are means over polarisations. The film is free-standing and has that mean ε, and the sunlight is AM1.5G. The sphere is far smaller than the wavelength, and a value for a range is a mean over photon energy. The dip is the lowest clear local minimum from 390 to 750 nm, and its place is only rough.", "The lowest plasmon is taken as the first energy at which ε₁ rises through zero with an ε₂ under 2, or under 5 if that zero is sharp. The strongest peak of energy loss can lie far higher. Over 8 eV ε₁ often grazes zero, so the plasmon can be many eV wide, and another zero could have counted. Its energy hasn't been tested against measurement."], "values": {"unscreened_plasma_energy_of_free_electrons_eV": 4.82, "least_unscreened_plasma_energy_over_polarisations_eV": 4.15, "polarisation_of_plasmon_and_onset": "across c", "lowest_plasmon_eV": 12.84, "interband_onset_eV": null, "reflectance_percent": {"450 nm": 50, "550 nm": 57, "633 nm": 59, "650 nm": 59}, "permittivity_at_633_nm": {"ε1": 0.33, "ε2": 28}, "dip_in_reflectance": {"wavelength_nm": 390, "reflectance_percent": 48}, "interband_ε2": {"0.5 eV": 50, "0.75 eV": 52, "1 eV": 49, "1.25 eV": 39, "1.5 eV": 29, "2 eV": 27, "3 eV": 17, "5 eV": 11}, "colour_CIELAB": {"L*": 80, "a*": 0, "b*": 6, "C*": 6}, "sunlight_absorbed_by_an_opaque_piece_percent": 39, "daylight_through_a_10_nm_film_percent": 18, "width_of_hyperbolic_range_eV": 0.0, "absorption_of_a_small_sphere_in_water_um2_per_um3": {"400 to 700 nm": 12, "700 to 1350 nm": 4.1}, "mean_interband_ε2_from_800_to_2500_nm": 44}, "structure": {"cell": {"a": 4.437, "c": 3.723}, "sites": [["Ta", "1a", 0, 0, 0], ["Nb", "2e", 0, 0.5, 0.5], ["V", "1c", 0.5, 0.5, 0], ["N", "1d", 0.5, 0.5, 0.5]], "relaxed_in": "r²SCAN", "starting_structure": "a calculated one from the Alexandria database"}, "ground_state": {"method": "r²SCAN", "program": "dft", "energy_above_hull_meV_per_atom": 73, "magnetic_order": "none"}, "notes_on_the_results": {"notes": ["The free electrons' plasma energy is 4.82 eV (5.1 across c and 4.1 along c). The plasmon is given for light polarised across c, where the crystal conducts best. That polarisation's ε₁ first rises through zero at 2.38 eV, but with an ε₂ of 18 that is too damped to count as a plasmon. The lowest zero that is sharp, or has little loss, is the plasmon at 12.84 eV.", "Up to 8 eV, the mean ε₂ of the transitions between bands has a local peak of 22 at 3.6 eV. For light polarised across c, the ε₂ of the transitions between bands is already over 1 at 0.3 eV, the lowest energy that is looked at, so no onset is given. A clear window, in which it stays under 1 just above the plasmon, is looked for only where the plasmon lies under 5 eV.", "At 633 nm, by axis, ε is −1.7 + 25i across c and 4.4 + 33i along c.", "The absorption of a small sphere of it in water has no strong, clear peak between 0.5 and 5 eV, but rises to 45 μm² per μm³ by 5 eV. The sphere's plasmon needs ε₁ near −3.5 and a small ε₂.", "From 1.41 eV to 2.13 eV, ε₁ is negative for one polarisation and positive for another, and that is the widest of several such stretches. But to count as hyperbolic it has to be larger in size than ε₂ in both, and no such range is 0.05 eV wide. Within that stretch it comes nearest at 1.49 eV, where ε is −4.2 + 30i across c and 4.6 + 30i along c."]}, "run_times": {"this_property": ["r²SCAN single point with independent-particle optics (5 atoms, 784 k-points, 392-point k-mesh for the optics, 74 bands, k·p interpolation between the k-points): 33 s on 4 vCPUs (AMD EPYC)."]}}